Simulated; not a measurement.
{"material": "amorphous SiO₂/largely crystalline HfO₂ with an oxide layer of 75% Li and 25% Na", "family": "dipole layers between amorphous silica and largely crystalline hafnia", "design": {"dopant": "Li", "codopant": "Na", "share": 25}, "added_cations_1e14_per_cm2": {"Li": 5.44, "Na": 1.81}, "method": "Learned potentials made this structure. NEP89 quenched the two films, and PET-MAD relaxed them, and then, with every mass set to 25 u, melted the middle of the stack at 5000 K, held it at 3200 K for 4.5 ps, cooled it to 1400 K in 9 ps and then to 100 K, and relaxed it. r²SCAN at 500 eV (PAW, Γ point, dipole correction) then relaxed it for up to 12 steps, towards 0.12 eV/Å. Atoms tagged 0 stayed where the potentials put them, and those tagged 2 moved as one body. The undoped stacks' and crystalline oxides' values were calculated beforehand in the DFT code, with the same PAW files. A threshold shift is the vacuum step of a blank, which is the same stack with a layer of HfO₂, less this stack's.", "check_against_measurements": "This method missed its check: for six elements, differences between mean shifts were 0.32 V off, where 0.25 was allowed and predicting no change gives 0.44. That supports a large change's direction, and not its size. The other quantities are unchecked. No measured shift was compared for Li. No measured shift was compared for Na.", "limits": "There is no silicon channel, gate metal or fixed charge, and the layer was put at the interface by hand. The potentials have no explicit long-range electrostatics. PET-MAD's energies favour large dipoles more than r²SCAN's do, so it probably exaggerates differences between layers. The slab's free faces can set its gap. The melt's height is fixed by an assumed volume for each oxide, which the added thickness mostly repeats.", "note": "This is one small glass. Its step scatters from glass to glass by 0.6 to 1.2 V, depending on the layer, so only the mean of many is a prediction. A state's shares are as the DFT code divides it among the atoms, and another division would give other shares.", "zero_of_the_shifts": "The blank only adds HfO₂ to HfO₂, which should shift nothing, yet its vacuum step lies 0.26 ± 0.05 V from that of the stack with no layer, for an unknown cause. So the zero of these shifts is unsure by about that much, and those from the blank were mostly more negative than the measured ones.", "threshold_shift_of_all_cells_V": {"mean": -1.028, "standard_error": 0.078, "cells": 127, "mean_from_the_stack_with_no_layer": -0.762}, "r2SCAN": {"vacuum_step_hafnia_less_silica_eV": -2.049, "slab_gap_eV": 3.657, "highest_filled_state_shares": {"O": 0.93, "Si": 0.05, "Hf": 0.0, "Li": 0.02, "Na": 0.0}, "lowest_empty_state_shares": {"O": 0.39, "Si": 0.0, "Hf": 0.61, "Li": 0.0, "Na": 0.0}, "threshold_shift_V": 0.191, "largest_force_left_eV_per_angstrom": 0.09, "dopants": {"Li": {"effective_coordination_number": 3.15, "oxygen_bond_angstrom": 1.938, "share_of_its_oxygens_on_Si": 0.44, "share_of_its_oxygens_on_Hf": 0.72}, "Na": {"effective_coordination_number": 4.72, "oxygen_bond_angstrom": 2.51, "share_of_its_oxygens_on_Si": 0.36, "share_of_its_oxygens_on_Hf": 0.82}}, "Si_O_Si_bridges": 44, "oxygens_on_one_Si": 8, "O_O_bonds": 0}, "structure_from_the_learned_potentials": {"cell_angstrom": [10.5, 10.5, 28.0], "elements": "O O Si O Si O O O O O Si Si O O O O O O O Si O O Si O O O O O Si O O O O Si O Si O Si O O Si O O O Si O O O Si O Si Si Si Si Si O O O O O O O O O Si Si Si Si O Si O Si Hf O O O Hf Hf O O O O O O Hf Hf O O O O O O O O O O O O O O O Hf Hf O O Hf Hf O O Hf Hf O O O Hf O O Hf Hf Hf O Hf O O O O O Hf O O Hf Hf O Hf O O O O Hf Hf O O Hf Hf Li Na Li Na O Li O Li O Li O Li", "tags": "000100110111100000111011001101010000010101100100101111111100111110000000112212212121222121111221222222112111122221221122112121122211211112121112111111111111", "positions_angstrom": [[3.497, 2.172, 6.422], [4.709, 10.22, 8.749], [0.591, 2.062, 8.784], [7.455, 2.564, 9.577], [2.102, 1.363, 6.432], [1.678, 7.81, 5.324], [0.784, 2.056, 10.345], [4.792, 1.295, 13.709], [9.574, 1.588, 8.44], [8.513, 0.376, 10.637], [6.853, 4.026, 9.915], [9.389, 5.16, 11.416], [5.551, 3.814, 10.906], [1.025, 2.388, 5.766], [9.637, 4.157, 6.515], [4.038, 8.484, 5.976], [7.383, 0.137, 8.391], [5.687, 0.768, 6.582], [7.017, 7.363, 13.128], [4.152, 4.59, 11.315], [10.217, 5.906, 10.269], [10.448, 8.305, 9.057], [4.602, 0.978, 9.794], [7.887, 4.762, 10.921], [1.365, 6.654, 7.705], [8.922, 6.267, 8.135], [8.156, 7.623, 10.316], [2.334, 7.848, 9.985], [2.509, 8.99, 6.082], [9.008, 9.059, 12.631], [2.26, 10.498, 5.557], [3.178, 1.164, 10.575], [4.19, 7.248, 8.353], [8.236, 1.189, 9.259], [9.948, 6.637, 5.789], [6.011, 10.142, 7.723], [7.526, 5.428, 6.095], [3.915, 7.429, 9.944], [5.747, 3.474, 6.497], [4.746, 8.344, 10.916], [4.978, 2.168, 7.036], [9.339, 6.209, 12.658], [10.026, 3.77, 11.978], [4.911, 2.234, 8.679], [9.001, 5.64, 6.644], [9.201, 7.484, 14.739], [5.216, 6.1, 6.457], [1.629, 1.094, 7.98], [0.007, 2.531, 12.907], [0.963, 3.523, 8.144], [5.884, 7.988, 14.174], [9.363, 7.114, 9.454], [5.681, 0.322, 12.759], [2.184, 2.344, 11.071], [8.653, 7.57, 13.206], [4.096, 5.918, 10.485], [4.119, 4.713, 12.912], [2.885, 3.732, 10.777], [6.573, 4.87, 8.55], [2.074, 9.091, 7.635], [7.292, 0.522, 13.029], [5.528, 0.684, 11.148], [9.834, 1.082, 12.687], [5.329, 9.324, 13.344], [8.674, 0.09, 12.206], [6.244, 4.941, 6.942], [4.938, 7.596, 6.984], [1.471, 7.997, 8.63], [6.199, 8.6, 7.257], [1.042, 6.544, 6.106], [1.518, 5.007, 5.822], [0.704, 3.779, 6.541], [9.982, 9.859, 18.236], [4.828, 0.312, 19.005], [6.481, 6.737, 20.861], [9.981, 4.214, 20.671], [6.531, 4.715, 18.439], [8.231, 5.621, 21.153], [8.227, 9.5, 22.607], [8.226, 0.431, 18.925], [6.481, 4.212, 20.669], [8.267, 5.662, 19.093], [2.981, 6.736, 20.862], [10.236, 2.87, 14.438], [4.73, 5.622, 21.153], [1.229, 0.374, 21.139], [8.234, 7.062, 22.673], [9.87, 5.832, 16.985], [9.98, 1.493, 20.853], [2.254, 1.419, 15.038], [3.342, 8.039, 18.218], [4.659, 6.994, 14.459], [4.763, 5.53, 19.085], [4.728, 9.501, 22.611], [4.731, 7.061, 22.676], [1.302, 5.224, 18.905], [6.478, 9.464, 20.657], [4.729, 4.248, 22.622], [9.981, 6.739, 20.851], [4.728, 1.806, 22.667], [9.981, 9.467, 20.655], [6.481, 8.211, 22.243], [1.756, 9.677, 15.36], [6.047, 1.051, 16.553], [2.981, 9.462, 20.657], [8.23, 7.089, 16.459], [9.834, 4.371, 18.409], [0.049, 10.198, 16.386], [0.114, 2.957, 17.377], [1.229, 5.622, 21.152], [9.981, 8.209, 22.238], [1.231, 4.248, 22.624], [1.23, 1.805, 22.67], [5.192, 3.101, 18.386], [2.981, 8.21, 22.244], [2.98, 1.488, 20.851], [1.631, 7.674, 15.768], [4.198, 1.694, 15.816], [9.98, 2.955, 22.251], [6.48, 2.954, 22.249], [4.704, 3.576, 15.319], [1.21, 2.977, 15.752], [8.229, 4.247, 22.625], [3.221, 5.438, 16.972], [2.979, 4.212, 20.668], [3.347, 10.262, 16.546], [1.793, 4.701, 14.893], [4.729, 0.372, 21.137], [1.226, 7.06, 22.673], [6.48, 1.489, 20.855], [3.722, 5.224, 14.879], [3.336, 4.137, 18.482], [8.23, 1.805, 22.671], [3.068, 9.937, 18.528], [1.258, 0.232, 18.991], [8.462, 8.403, 17.874], [2.895, 2.67, 17.167], [1.229, 9.5, 22.609], [1.833, 6.936, 17.589], [8.23, 0.375, 21.138], [0.545, 8.151, 18.467], [6.72, 8.4, 15.506], [6.57, 1.521, 18.406], [2.98, 2.954, 22.247], [6.548, 7.82, 11.022], [5.996, 3.352, 13.345], [0.374, 6.3, 14.958], [5.959, 8.157, 18.789], [2.247, 9.605, 13.534], [3.514, 8.737, 12.414], [7.868, 3.17, 18.254], [7.015, 10.226, 15.65], [1.646, 2.286, 12.604], [9.491, 7.279, 19.062], [6.766, 5.805, 16.81], [2.74, 0.872, 13.323]]}, "structure_after_r2SCAN": {"cell_angstrom": [10.5, 10.5, 28.0], "elements": "O O Si O Si O O O O O Si Si O O O O O O O Si O O Si O O O O O Si O O O O Si O Si O Si O O Si O O O Si O O O Si O Si Si Si Si Si O O O O O O O O O Si Si Si Si O Si O Si Hf O O O Hf Hf O O O O O O Hf Hf O O O O O O O O O O O O O O O Hf Hf O O Hf Hf O O Hf Hf O O O Hf O O Hf Hf Hf O Hf O O O O O Hf O O Hf Hf O Hf O O O O Hf Hf O O Hf Hf Li Na Li Na O Li O Li O Li O Li", "tags": "000100110111100000111011001101010000010101100100101111111100111110000000112212212121222121111221222222112111122221221122112121122211211112121112111111111111", "positions_angstrom": [[3.497, 2.172, 6.422], [4.709, 10.22, 8.749], [0.591, 2.062, 8.784], [7.455, 2.566, 9.554], [2.102, 1.363, 6.432], [1.678, 7.81, 5.324], [0.868, 2.078, 10.336], [5.24, 1.662, 13.631], [9.574, 1.588, 8.44], [8.667, 0.462, 10.626], [6.899, 4.038, 9.905], [9.459, 5.185, 11.412], [5.606, 3.867, 10.9], [1.025, 2.388, 5.766], [9.637, 4.157, 6.515], [4.038, 8.484, 5.976], [7.383, 0.137, 8.391], [5.687, 0.768, 6.582], [7.303, 7.677, 13.114], [4.22, 4.673, 11.28], [10.262, 5.892, 10.226], [10.448, 8.305, 9.057], [4.676, 0.994, 9.79], [7.961, 4.714, 10.94], [1.365, 6.654, 7.705], [8.922, 6.267, 8.135], [8.208, 7.599, 10.356], [2.349, 7.867, 9.98], [2.509, 8.99, 6.082], [9.376, 9.181, 12.462], [2.26, 10.498, 5.557], [3.297, 1.212, 10.632], [4.19, 7.248, 8.353], [8.236, 1.189, 9.259], [9.948, 6.637, 5.789], [6.011, 10.142, 7.723], [7.526, 5.428, 6.095], [3.941, 7.497, 9.939], [5.747, 3.474, 6.497], [4.787, 8.443, 10.878], [4.978, 2.168, 7.036], [9.414, 6.269, 12.615], [10.122, 3.84, 12.037], [4.911, 2.234, 8.679], [9.001, 5.64, 6.644], [9.622, 7.744, 14.575], [5.216, 6.1, 6.457], [1.629, 1.094, 7.98], [0.228, 2.668, 12.974], [0.963, 3.523, 8.144], [6.252, 8.363, 14.18], [9.386, 7.106, 9.447], [5.972, 0.558, 12.701], [2.278, 2.411, 11.018], [8.946, 7.737, 13.086], [4.196, 6.002, 10.464], [4.235, 4.917, 12.863], [2.974, 3.803, 10.714], [6.573, 4.87, 8.55], [2.074, 9.091, 7.635], [7.583, 0.622, 13.003], [5.706, 0.779, 11.089], [10.045, 1.224, 12.748], [5.553, 9.594, 13.306], [8.955, 0.207, 12.17], [6.244, 4.941, 6.942], [4.938, 7.596, 6.984], [1.471, 7.997, 8.63], [6.199, 8.6, 7.257], [1.042, 6.544, 6.106], [1.518, 5.007, 5.822], [0.704, 3.779, 6.541], [10.613, 10.491, 18.153], [5.451, 0.972, 18.888], [7.115, 7.429, 20.748], [10.615, 4.906, 20.558], [7.133, 5.331, 18.363], [8.865, 6.313, 21.04], [8.861, 10.192, 22.494], [8.864, 1.076, 18.819], [7.115, 4.904, 20.556], [8.864, 6.321, 18.986], [3.614, 7.428, 20.75], [10.63, 3.049, 14.515], [5.364, 6.314, 21.04], [1.863, 1.066, 21.026], [8.868, 7.754, 22.56], [10.421, 6.408, 16.896], [10.614, 2.185, 20.74], [2.838, 1.893, 14.959], [4.058, 8.672, 18.162], [5.066, 7.331, 14.493], [5.352, 6.136, 18.975], [5.362, 10.193, 22.498], [5.365, 7.753, 22.563], [1.911, 5.894, 18.825], [7.112, 10.157, 20.545], [5.363, 4.94, 22.509], [10.615, 7.431, 20.738], [5.362, 2.498, 22.555], [10.615, 10.16, 20.543], [7.115, 8.903, 22.131], [2.335, 10.178, 15.299], [6.666, 1.618, 16.427], [3.614, 10.154, 20.544], [8.776, 7.634, 16.365], [10.43, 4.983, 18.334], [0.681, 10.838, 16.306], [0.709, 3.485, 17.45], [1.863, 6.314, 21.039], [10.615, 8.901, 22.125], [1.865, 4.94, 22.511], [1.864, 2.497, 22.557], [5.812, 3.704, 18.284], [3.614, 8.903, 22.131], [3.614, 2.18, 20.739], [2.222, 8.183, 15.74], [4.759, 2.188, 15.726], [10.614, 3.647, 22.138], [7.114, 3.646, 22.136], [5.278, 4.051, 15.198], [1.667, 3.316, 15.747], [8.863, 4.939, 22.513], [3.8, 5.947, 16.881], [3.613, 4.904, 20.555], [3.976, 10.767, 16.446], [2.185, 5.063, 14.973], [5.363, 1.064, 21.024], [1.86, 7.752, 22.56], [7.114, 2.181, 20.742], [4.129, 5.586, 14.807], [3.953, 4.679, 18.388], [8.864, 2.498, 22.559], [3.702, 10.571, 18.433], [1.895, 0.898, 18.887], [9.129, 9.02, 17.716], [3.484, 3.17, 17.097], [1.863, 10.192, 22.497], [2.567, 7.548, 17.57], [8.864, 1.067, 21.025], [1.242, 8.802, 18.365], [7.164, 8.897, 15.415], [7.206, 2.138, 18.25], [3.614, 3.646, 22.134], [6.604, 7.936, 11.042], [6.387, 3.781, 13.161], [0.876, 6.712, 15.112], [6.64, 8.894, 18.626], [2.66, 10.076, 13.456], [3.774, 9.043, 12.373], [8.484, 3.805, 18.152], [7.521, 10.768, 15.385], [1.825, 2.445, 12.574], [10.187, 7.854, 18.852], [7.329, 6.367, 16.711], [3.22, 1.316, 13.249]]}, "run_times": ["melt and quench of 2 cells with the learned potential PET-MAD, 64 runs (156 atoms): 2,222 to 4,991 s each on 4 vCPUs (AMD EPYC, Intel Xeon).", "r²SCAN relaxation, 127 runs (156 atoms): 95 to 758 s each on 16 vCPUs (AMD EPYC, Intel Xeon).", "HSE06 single point, 4 runs (156 atoms): 324 to 595 s each on 16 vCPUs (AMD EPYC, Intel Xeon)."]}